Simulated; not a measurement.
{"formula": "AcInO2Se", "space_group": "P2_1/m", "property": "relaxed structure and formation energy", "method": {"name": "r²SCAN", "program": "dft", "known_error": "On oxides and halides in our tests, it missed measured formation enthalpies by 0.07 eV per atom and volumes by 1% on average."}, "notes": ["A learned potential took the relaxation's first steps, and DFT finished it. No distortion of lower symmetry was looked for, except any that an order of spins or orbitals brings, so the crystal may be unstable against one.", "The values with spin–orbit coupling rest on a further run, with no atom moved. All the others leave it out.", "The hull is built from a list of measured and predicted phases of these elements, in the same method. Most of those were relaxed by a learned potential and then loosely by DFT, which in a few left the potential's cell as it was.", "A label such as O1 counts that element's sites, in the structure's order.", "Our list of phases has no other structure of this formula, so none was compared.", "Actinium has no stable isotope, so this crystal is radioactive.", "The gap of an oxide of Zn, Cd, In or tetravalent Sn in r²SCAN is often half the real one."], "structure": {"cell": {"a": 6.812, "b": 4.307, "c": 7.854, "beta": 93.58}, "sites": [["In", "2e", 0.1014, 0.25, 0.1403], ["Ac", "2e", 0.2182, 0.25, 0.6195], ["O", "2e", 0.0112, 0.25, 0.8805], ["O", "2e", 0.9572, 0.25, 0.3742], ["Se", "2e", 0.4527, 0.25, 0.2624]], "relaxed_in": "r²SCAN", "before_relaxation": {"source": "a calculated one from the Alexandria database", "space_group": "P2_1/m", "cell": {"a": 6.843, "b": 4.339, "c": 7.949, "beta": 93.59}, "sites": [["In", "2e", 0.1037, 0.25, 0.1408], ["Ac", "2e", 0.2163, 0.25, 0.619], ["O", "2e", 0.0146, 0.25, 0.8803], ["O", "2e", 0.9562, 0.25, 0.3758], ["Se", "2e", 0.4539, 0.25, 0.2683]]}}, "values": {"formation_energy_eV_per_atom": -2.363, "energy_above_hull_meV_per_atom": 55, "cohesive_energy_eV_per_atom": 5.19, "band_gap_eV": 1.99, "gap_is_direct": false, "least_direct_gap_eV": 2.11, "density_g_per_cm3": 6.54, "volume_Å3_per_atom": 23.0, "magnetic_order": "none", "formation_energy_with_spin_orbit_eV_per_atom": -2.361, "band_gap_with_spin_orbit_eV": 1.95, "least_direct_gap_with_spin_orbit_eV": 2.05, "dimensions_of_bonding": 3, "is_polar": false, "nearest_neighbours_Å": {"In–O": 2.09, "Ac–O": 2.46, "In–Se": 2.52}, "neighbours": {"In": "4 O (1 at 2.09, 1 at 2.14 and 2 at 2.29 Å) and 1 Se at 2.52 Å [InO₄Se square pyramid]", "Ac": "4 O (2 at 2.46, 1 at 2.54 and 1 at 2.56 Å) and 3 Se (2 at 3.20 and 1 at 3.31 Å)", "O1": "3 In (1 at 2.09 and 2 at 2.29 Å) and 1 Ac at 2.56 Å", "O2": "1 In at 2.14 Å and 3 Ac (2 at 2.46 and 1 at 2.54 Å)", "Se": "1 In at 2.52 Å and 3 Ac (2 at 3.20 and 1 at 3.31 Å)"}, "shortest_distances_of_other_pairs_Å": {"In–In": 3.32, "In–Ac": 3.67}, "lowest_mixture_of_other_formulas": [{"formula": "In2O3", "space_group": "Ia-3", "share_of_atoms": 0.333, "formation_energy_eV_per_atom": -1.851, "structure_is_from": "the Materials Project"}, {"formula": "Ac2O2Se", "space_group": "I4/mmm", "share_of_atoms": 0.333, "formation_energy_eV_per_atom": -3.364, "structure_is_from": "our own calculations"}, {"formula": "AcInOSe2", "space_group": "P4/nmm", "share_of_atoms": 0.333, "formation_energy_eV_per_atom": -2.039, "structure_is_from": "Alexandria"}], "energy_above_that_mixture_meV_per_atom": 55}, "notes_on_the_results": {"notes": ["Through its 4 O and 1 Se, In shares edges with 2 In and 3 Ac, and corners with 2 In (In–O–In 140°) and 3 Ac. Through its 4 O and 3 Se, Ac shares edges with 3 In and 6 Ac, and corners with 3 In.", "The formation energy is relative to tetragonal In, fcc Ac, O₂ molecules and trigonal Se.", "No moments survive from a start with parallel spins.", "The band gap is indirect, from the zone-boundary point k = (0.5, 0, 0) to Γ. The least direct gap lies at Γ. Here k is in the reciprocal axes of the conventional cell."]}, "run_times": {"relaxation_and_ground_state": ["The learned potential PET-MAD, first guess at the structure, which DFT may not use (10 atoms): 11 s on 4 vCPUs (AMD EPYC).", "r²SCAN single point, 3 runs (10 atoms): from 20 s (32 k-points) to 67 s (48 k-points, spin-polarised) on 4 vCPUs (Intel Xeon), summing to 2.3 min.", "r²SCAN relaxation (10 atoms, 48 k-points, 9 steps): 3.3 min on 4 vCPUs (Intel Xeon).", "r²SCAN single point with band energies (10 atoms, 48 k-points, bands at 93 k-points): 5 s on 16 vCPUs (AMD EPYC).", "r²SCAN single point with band energies (10 atoms, 48 k-points, bands at 10 k-points): 29 s on 4 vCPUs (Intel Xeon).", "r²SCAN+SOC single point with band energies (10 atoms, 32 k-points, bands at 12 k-points): 42 s on 16 vCPUs (Intel Xeon).", "Together these used 38 vCPU-minutes."]}}